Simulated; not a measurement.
{"formula": "ScGaO3", "space_group": "Pnma", "property": "band gap under pressure", "method": {"name": "r²SCAN, from cells of slightly less and more volume with the shape and atoms relaxed, at 0 K", "program": "dft", "known_error": "In our tests of r²SCAN on nine mostly stiff crystals without moments, the gap's dE/d ln V was on average 1.0 eV from the measured one and its dE/dP 7 meV per GPa, though a soft crystal's error per GPa can be many times that."}, "notes": ["The remaining notes are on the crystal's structure and ground state.", "The gap in r²SCAN is typically 20 to 30% too narrow, by our tests."], "caution": "Some of these results are doubtful; see the notes after them.", "structure": {"cell": {"a": 5.335, "b": 7.483, "c": 5.013}, "sites": [["Sc", "4c", 0.0705, 0.25, 0.4746], ["Ga", "4a", 0, 0, 0], ["O", "4c", 0.4408, 0.25, 0.639], ["O", "8d", 0.1912, 0.5708, 0.6874]], "relaxed_in": "r²SCAN", "starting_structure": "a calculated one from the Materials Project"}, "values": {"gap_slope_with_pressure_meV_per_GPa": null, "gap_slope_with_log_volume_eV": null, "least_direct_gap_slope_with_log_volume_eV": null, "hydrostatic_bulk_modulus_GPa": 203}, "ground_state": {"method": "r²SCAN", "program": "dft", "energy_above_hull_meV_per_atom": 56, "band_gap_eV": 5.2, "magnetic_order": "none"}, "notes_on_the_results": {"notes": ["With 2% less and more volume (steps of 0.02 in ln V), and the shape and atoms relaxed, the pressure changes by +4.25 and −3.86 GPa, which is a bulk modulus of 203 GPa. Each 1% of volume changes a by 0.17%, b by 0.56% and c by 0.28%.", "The r²SCAN gap changes by +127 meV when squeezed and by −207 meV when stretched. Those make no single slope. The squeezed side alone gives a dE/d ln V of −6.35 eV and the stretched side −10.34, and neither counts as a result.", "The least direct gap changes by +164 meV when squeezed and by −207 meV when stretched. Those make no single slope. The squeezed side alone gives a dE/d ln V of −8.19 eV and the stretched side −10.34, and neither counts as a result.", "The remaining notes are on the crystal's structure and ground state.", "The crystal lies 56 meV per atom above another structure of this formula, one from the Materials Project in space group P6_3cm."]}, "run_times": {"this_property": ["r²SCAN relaxation in a fixed cell, 8 runs (20 atoms, 200 k-points): from 7 s (1 step) to 15 s (4 steps) on 16 vCPUs, summing to 86 s.", "r²SCAN single point with band energies, 2 runs (20 atoms): 11 s (75 k-points, bands at 43 k-points) and 11 s (54 k-points, bands at 42 k-points) on 4 vCPUs (AMD EPYC).", "r²SCAN single point with band energies (20 atoms, 75 k-points, bands at 42 k-points): 5 s on 16 vCPUs (AMD EPYC).", "Together these used 26 vCPU-minutes."]}}